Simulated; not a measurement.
{"step": "Al(CH3)ClF* → Al(CH3)F* + Cl*", "face": "γ-TiAl(110)", "about": "Part of a network of reactions for the thermal atomic layer deposition of TiAl on itself. The slab was cut from the crystal at rev-vdW-DF2's lattice (a = 2.808, c = 4.064 Å), and is 8.4 Å thick, with its lowest 57% of atoms held and Al outermost. Its indices are those of the usual four-atom cell, whose a is √2 times that one. In rev-vdW-DF2 it had the lowest surface energy, by only 1 to 3%, of 8 endings of 5 low-index faces that aren't polar, each in its smallest cell, at chemical potentials midway between those of the film's equilibria with its two neighbouring solids. In rev-vdW-DF2's tests of this slab with Cl, CO and an adatom, a finer k-mesh than the energies' moved an energy of adsorption by up to 0.02 eV (1.3%), a wider cell (where the site was the same) by 0.02 eV (1.4%), and more held layers by 0.09 eV (6.0%), where the percentages are of those energies' mean size. The film is taken to be this form of the crystal, though it may grow in another, or be amorphous. The clean slab has no moment in rev-vdW-DF2, but r²SCAN+rVV10 has a magnetic state that is 5 meV an atom lower, which isn't used.", "method": "Plane-wave PAW DFT in our DFT code. rev-vdW-DF2 made the structures and vibrations, from starts that learned potentials proposed, and r²SCAN+rVV10, optB88-vdW and RPBE are single points on those structures. optB88-vdW is close kin to rev-vdW-DF2, so their agreement shows little, and RPBE has no dispersion, so it binds large fragments too weakly. A star marks what is adsorbed. Each fragment is alone in its cell on a clean face, where a film that grows is crowded and rough. Energies are electronic, with no zero-point energy unless they say so. The slab is Al48Ti36, with its lowest 48 atoms held, in a cell of 1.37 nm² by 25 Å, with a dipole correction. Its k-mesh is 2×2 shifted for structures and 3×3 for energies, which are extrapolated from a Gaussian smearing of 0.2 eV. Each energy had a search for lower electronic states. rev-vdW-DF2's also tested for a magnet, and the other methods have spin only where it found one. Wavenumbers are with the slab held still, so by the reduced mass the stretch of a bond to one of its atoms is too low, by up to about half where that atom is much the lighter. Reactants and products are each at their lowest found, and apart, from runs that aren't among those timed here. Free molecules and solids were relaxed in rev-vdW-DF2 too, in cells and meshes of their own, and each method has one cutoff for them and the slab. Atoms count as bonded within 1.22 times the sum of their covalent radii plus 0.1 Å, and hollows of different stacking aren't told apart.", "search": "The learned potential PET-MAD began 18 scans and 40 guesses with the bonds half made, and refined the lowest, which it also tried at 24 other places. Another learned potential climbed from 32 copies of the lowest tops. DFT tried 3 of the lowest paths, and a lower one may exist. Moves between sites and conformers are taken to be faster than the step. One calculator jumped between all these structures, which is the likely cause of any warning on its trajectory's energy.", "known_errors": ["Against 15 barriers of small molecules on Ru, Rh, Ir and NiAl, derived from measurements (three are those of functionals that match molecular beams, one of them RPBE), the mean absolute error was 0.41 eV (46% of the mean size) in rev-vdW-DF2, 0.50 (55%) in r²SCAN+rVV10, 0.35 (39%) in optB88-vdW and 0.16 (18%) in RPBE. On average rev-vdW-DF2 put the 7 from the gas 0.56 eV (77%) too low, the 5 splittings on the surface 0.29 eV (31%) too low and the 3 recombinations 0.28 eV (22%) too high. In rev-vdW-DF2, 29 differences between them of over 0.2 eV (0.87 on average) were 58% off, and 86% had the right sign. So rev-vdW-DF2 missed our pass mark (0.2 eV and 25%, with differences under 50% off and 85% right in sign). RPBE met it. Trends between faces are barely tested. No measured case had a halogen, a precursor or a large ligand, or was on Mo or a silicide.", "In all 26 whole reactions that were checked against tabulated enthalpies (of metal halides, carbonyls and RuO₄), all four methods put the way from the gaseous precursor to the film too far uphill, by a mean 1.6 to 1.9 eV a molecule (47% to 57% of the mean size). Their spread doesn't show this error, and how it's shared among the steps is unknown.", "A random 162 steps were searched again on PET-MAD alone, about three times as hard and from another seed. In rev-vdW-DF2 its top was over 0.1 eV lower (about 14% of a typical barrier) in 24, and that much higher in 11. Only 10 of the lower ones were converged saddles that lead to the products, and those were at most 0.5 eV lower.", "As a test of the program alone, VASP made r²SCAN+rVV10 single points on the same structures for 1099 steps of smaller fragments without spin. Its barriers differed from our DFT code's by a mean 0.004 eV (0.6% of their mean size), and by at most 0.03."], "outcome": "The top is a saddle that was converged on DFT's forces, with a negative curvature along its mode. DFT relaxations from its two sides gave the structures before and after it. Those could stop at 0.05 eV/Å, so either may be a shelf and no true minimum.", "top_above_the_reactants_eV": {"rev-vdW-DF2": 0.25, "r²SCAN+rVV10": 0.3, "optB88-vdW": 0.26, "RPBE": 0.26, "range": "0.05 eV, 19% of their mean size (0.05 eV without RPBE)"}, "top_above_the_free_molecule_eV": {"rev-vdW-DF2": -1.56, "r²SCAN+rVV10": -1.72, "optB88-vdW": -1.56, "RPBE": -0.86, "range": "0.86 eV, 60% of their mean size (0.16 eV without RPBE)", "signs": "agree"}, "reaction_energy_eV": {"rev-vdW-DF2": 0.22, "r²SCAN+rVV10": 0.27, "optB88-vdW": 0.24, "RPBE": 0.2, "range": "0.07 eV, 30% of their mean size (0.05 eV without RPBE)", "signs": "agree"}, "rates": {"about": "By transition-state theory, at kT/h over the highest in free energy of the top and the two sides, with no tunnelling, diffusion or count of equivalent paths. Where two fragments meet, a constant is per site, and is to be multiplied by both coverages. The adsorbate's atoms vibrate harmonically on a rigid slab, with imaginary modes and those under 50 cm⁻¹ raised to that, which understates the entropy of what is loosely bound.", "°C": [200, 300, 400], "forward": {"rev-vdW-DF2_zero_point_change_to_the_top_eV": -0.01, "rev-vdW-DF2_prefactor_over_the_top_at_300_°C_per_s": "5.1e+12", "log10_rate_constant_per_s": {"rev-vdW-DF2": [10.2, 10.6, 11.0], "r²SCAN+rVV10": [9.6, 10.1, 10.5], "optB88-vdW": [10.1, 10.5, 10.9], "RPBE": [10.0, 10.5, 10.8], "range": [0.6, 0.5, 0.5], "range_without_RPBE": [0.6, 0.5, 0.5]}}, "backward": {"rev-vdW-DF2_zero_point_change_to_the_top_eV": 0.0, "rev-vdW-DF2_prefactor_over_the_top_at_300_°C_per_s": "1.7e+12", "log10_rate_constant_per_s": {"rev-vdW-DF2": [11.9, 12.0, 12.0], "r²SCAN+rVV10": [11.8, 11.9, 12.0], "optB88-vdW": [12.0, 12.1, 12.1], "RPBE": [11.5, 11.6, 11.7], "range": [0.5, 0.5, 0.4], "range_without_RPBE": [0.2, 0.2, 0.1]}}, "from_the_gas": {"about": "Of an ideal gas that is trapped at every collision, and then either leaves or takes this step, on 15 sites a nm².", "collisions_per_site_and_s_at_10_Pa": [8200.0, 7500.0, 6900.0], "log10_chance_per_collision": {"rev-vdW-DF2": [0.0, 0.0, 0.0], "r²SCAN+rVV10": [0.0, 0.0, 0.0], "optB88-vdW": [0.0, 0.0, 0.0], "RPBE": [0.0, 0.0, 0.0], "range": [0.0, 0.0, 0.0], "range_without_RPBE": [0.0, 0.0, 0.0]}}}, "in_rev-vdW-DF2": {"apart": {"Al(CH3)ClF*": "Al to 4 Al and 1 Ti; Cl to 1 Al; F to 1 Al", "Al(CH3)F*": "Al to 4 Al and 1 Ti; F to 1 Al", "Cl*": "Cl to 2 Al"}, "along_the_path": {"before": {"eV_against_the_top_on_the_structures_mesh": -0.23, "parting_Al1–Cl6_Å": 2.38, "bonded": "Al to 4 Al and 1 Ti; Cl to 1 Al; F to 1 Al"}, "top": {"eV_against_the_top_on_the_structures_mesh": 0.0, "parting_Al1–Cl6_Å": 3.13, "bonded": "Al to 4 Al and 1 Ti; Cl to 2 Al; F to 1 Al"}, "after": {"eV_against_the_top_on_the_structures_mesh": -0.04, "parting_Al1–Cl6_Å": 3.53, "bonded": "Al to 4 Al and 1 Ti; Cl to 2 Al; F to 1 Al"}}, "at_the_top": {"bonds_to_the_slab_Å": {"Al1–Ti(s)": [2.7], "Al1–Al(s)": [2.77, 2.88, 2.92, 3.05], "Cl6–Al(s)": [2.31, 2.83], "F7–Al(s)": [1.87]}, "own_bonds_Å": {"Al1–C2": 1.96, "C2–H3": 1.1, "C2–H4": 1.1, "C2–H5": 1.1, "Al1–F7": 1.88}, "bader_charge_e": -1.3, "bader_charges_e": {"Al1": 1.22, "C2": -0.71, "H3": -0.0, "H4": 0.01, "H5": -0.0, "Cl6": -0.84, "F7": -0.98}, "work_function_eV": {"clean": 4.29, "with_it": 4.6}, "d_band_centre_of_the_bonded_atoms_when_clean_eV": 1.13, "largest_move_of_a_slab_atom_Å": 0.18, "wavenumbers_cm-1": "66i 56 66 90 105 117 145 180 201 235 337 432 622 645 657 1174 1392 1396 2927 3000 3012", "structure_Å": "Al1 0.00 0.00 1.44; C2 0.50 0.82 3.15; H3 0.01 1.80 3.27; H4 0.19 0.18 3.99; H5 1.59 0.98 3.24; Cl6 2.04 -2.26 2.16; F7 -1.43 -1.13 1.88; Ti(s) 0.10 0.12 -1.26; Al(s) 2.19 1.53 -0.02; Al(s) -1.99 1.54 -0.04; Al(s) 2.22 -1.26 0.10; Al(s) -2.04 -1.32 0.13; Al(s) 2.14 -4.11 0.02"}}, "notes": ["No barrier was sought between the gas and its adsorbed state."], "run_times": ["a search for a fragment's poses with the learned potential PET-MAD (91 atoms): 574 s on 16 vCPUs (AMD EPYC).", "a search for a step's saddles with the learned potential PET-MAD (91 atoms): 775 s on 16 vCPUs (Intel Xeon).", "rev-vdW-DF2 search for a saddle and its ends in our DFT code, with the learned potential PET-MAD choosing the steps, 2 runs (91 atoms): 395 to 524 s each on 16 vCPUs (AMD EPYC, Intel Xeon).", "rev-vdW-DF2 relaxation of a slab in our DFT code (84 atoms): 24 s on 16 vCPUs (AMD EPYC).", "rev-vdW-DF2 single point on a slab in our DFT code, with a search for lower electronic states, 3 runs (84 to 91 atoms): 22 to 355 s each on 16 vCPUs (AMD EPYC).", "r²SCAN+rVV10 single point on a slab in our DFT code, with a search for lower electronic states, 2 runs (84 to 91 atoms): 85 to 150 s each on 16 vCPUs (AMD EPYC).", "optB88-vdW single point on a slab in our DFT code, with a search for lower electronic states, 2 runs (84 to 91 atoms): 35 to 47 s each on 16 vCPUs (AMD EPYC).", "RPBE single point on a slab in our DFT code, with a search for lower electronic states, 2 runs (84 to 91 atoms): 26 to 44 s each on 16 vCPUs (AMD EPYC).", "searches for saddles and their ends with a learned potential, and not DFT (91 atoms): 9 s on one shared H100.", "rev-vdW-DF2 force constants of an adsorbate by finite differences in our DFT code, 2 runs (91 atoms): 824 to 1,240 s each on 16 vCPUs (Intel Xeon)."]}